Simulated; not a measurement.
{"formula": "CaMgZn", "space_group": "Pbcm", "property": "orbital make-up of the electronic states", "method": {"name": "r²SCAN, with Löwdin's projections of the states", "program": "our DFT code", "known_error": "In our tests on 61 crystals, our DFT code and VASP agreed within 0.05 eV on a centre and 1 point on a share nine times in ten, but another choice of orbitals often changes a share by 10 to 60% of itself, and typically moves a centre by 0.1 eV, or by 0.3 for an early metal's d and 0.7 for a metal's p."}, "notes": ["Our DFT code projects the states on free atoms' orbitals, made orthogonal by Löwdin's method, and our own script averages over energy, so counts and shares are approximate.", "A shell's centre is the mean energy of the middle 80% of its filled states, over all its element's atoms, and its marks are the means around their 10% and 90% points. Its count includes its share of the bonds, so a formally empty shell has one too.", "In our tests against measurement (in arXiv:1505.05245 and arXiv:2007.11150), r²SCAN put the d states of Zn and Cd 1.6 to 3.2 eV too high.", "Energies are from the Fermi level, and states are counted down to −17 eV. A shell may have gaps between its marks, so its centre is a mean and needn't be a level. Weight in a distant band can pull a mark far out, and the centre too.", "Densities of states are of both spins, and are converged to about 5%, except beside narrow peaks and in dips. Those at the Fermi level are averaged over about 0.1 eV, so beside a steep edge they take in its tail.", "The empty d shell of Ca is projected on for the shares, and not for the counts.", "The d shell of Ca is wide enough to take in part of the neighbours' states, so its weight at the Fermi level can be too high."], "caution": "Some of these results are doubtful; see the notes after them.", "values": {"filled_shells": {"Zn 3d": {"electrons_per_atom": 10.0, "centre_eV": -7.32, "lower_mark_eV": -7.4, "upper_mark_eV": -7.3}}, "states_at_the_fermi_level_per_eV_per_atom": 0.47, "mean_states_per_eV_per_atom_in_ranges_from_the_fermi_level": {"−1.5 to 0 eV": 0.47, "−0.3 to 0 eV": 0.51, "0 to 0.3 eV": 0.47, "0 to 1.5 eV": 0.62}, "shares_at_the_fermi_level_percent": {"Ca 3d": 39, "the rest": 60}, "states_at_the_fermi_level_per_eV_per_atom_of_its_element": {"Ca 3d": 0.55, "Zn 3d": 0.003}}, "structure": {"cell": {"a": 5.947, "b": 8.35, "c": 5.941}, "sites": [["Ca", "4d", 0.148, 0.1006, 0.25], ["Mg", "4c", 0.6319, 0.25, 0], ["Zn", "4d", 0.346, 0.4589, 0.25]], "relaxed_in": "r²SCAN", "starting_structure": "a calculated one from the Alexandria database"}, "ground_state": {"method": "r²SCAN", "program": "our DFT code", "energy_above_hull_meV_per_atom": 25, "magnetic_order": "none"}, "notes_on_the_results": {"notes": ["Within 1.5 eV of the Fermi level the density of states, per eV and atom and averaged over about 0.1 eV, is highest (0.71) at +1.20 eV. Within 1.5 eV of the Fermi level it is lowest (0.36) at −1.20 eV.", "The rest of the states lies in shells that aren't named, such as most elements' outer s, or in no orbital, as between the atoms. At the Fermi level it is so large that the named shells are a poor description. Most metals' empty p shells aren't projected on, so their neighbours' counts and shares take in part of that weight.", "The remaining notes are on the crystal's structure and ground state.", "Another structure of this formula, one from Alexandria in space group Pnma, lies 8 meV per atom below the crystal."]}, "run_times": {"this_property": ["Our DFT code, r²SCAN single point with density of states, 2 runs (12 atoms, 180 k-points, 968-point k-mesh for the density of states): 18 to 65 s each on 16 vCPUs.", "Of these, the runs added for the analysis of the shells (methods run: r²SCAN) used 4.8 vCPU-minutes.", "Of these, the runs added for the analysis of the Fermi level (methods run: r²SCAN) used 17 vCPU-minutes.", "A calculation may also rest on runs that weren't added for it."]}}